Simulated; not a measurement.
{"formula": "C14H8Mn2N2O10", "space_group": "P2_1/c", "property": "magnetic ordering temperature, exchange couplings and magnons", "method": {"name": "r²SCAN+rVV10 fit to collinear orders' energies, with a classical Monte Carlo", "program": "The DFT code and UppASD 6.0.2", "known_error": "On insulators in our tests, it came within a quarter of the measured ordering temperature for 8 of 17, and was mostly too high."}, "notes": ["The couplings are from the energies of collinear orders, with the relaxed crystal held. 12 runs were made, in cells of up to 144 atoms. The k-meshes have 8 to 16 points.", "The Curie–Weiss temperature is much rougher than an ordering temperature, and can have the wrong sign where couplings compete.", "A coupling's neighbours are the number of such pairs that an atom of its first site has, on average.", "With the same couplings, quantum spins S would have mean-field and Curie–Weiss temperatures (S + 1)/S times as large as these classical ones.", "For Cr, Mn, Fe and Ni, r²SCAN's couplings are about 1.2 to 2.2 times too strong (judging by Alaei et al., arXiv:2504.15764). Classical spins order too low, which partly hides that in the temperature.", "The remaining notes are on the crystal's structure and ground state.", "Without a U, the gap in r²SCAN+rVV10 of a compound with moments on an open d shell can be several times too narrow.", "r²SCAN+rVV10 can choose the wrong magnetic order, or give one to a crystal that really has none."], "caution": "Some of these results are doubtful; see the notes after them.", "values": {"neel_temperature_K": 5.6, "mean_field_temperature_K": 16, "curie_weiss_temperature_K": -16, "model_keeps_the_order": true, "magnon_bandwidth_meV": 1.6, "fastest_magnon_speed_km_per_s": 0.89, "mean_spins_with_what_they_induce_μB": {"Mn": 5.0}, "chief_couplings": [{"pair": "Mn–Mn", "distance_Å": 3.52, "neighbours": 1, "spins": "opposed", "J_meV": -0.57}, {"pair": "Mn–Mn", "distance_Å": 3.76, "neighbours": 1, "spins": "opposed", "J_meV": -2.26}, {"pair": "Mn–Mn", "distance_Å": 5.58, "neighbours": 2, "spins": "opposed", "J_meV": -0.7}]}, "structure": {"cell": {"a": 11.288, "b": 5.271, "c": 14.811, "beta": 122.63}, "sites": [["N", "4e", 0.2103, 0.1668, 0.244], ["H", "4e", 0.1326, 0.2451, 0.4691], ["H", "4e", 0.2162, 0.0225, 0.5599], ["H", "4e", 0.363, 0.1576, 0.9995], ["H", "4e", 0.4716, 0.7537, 0.8548], ["Mn", "4e", 0.015, 0.2343, 0.5902], ["C", "4e", 0.1277, 0.0155, 0.811], ["C", "4e", 0.2366, 0.2095, 0.8312], ["C", "4e", 0.2447, 0.6727, 0.6539], ["C", "4e", 0.2935, 0.5257, 0.7552], ["C", "4e", 0.3495, 0.2325, 0.4329], ["C", "4e", 0.4095, 0.5961, 0.8537], ["C", "4e", 0.44, 0.0347, 0.4462], ["O", "4e", 0.0434, 0.5503, 0.2162], ["O", "4e", 0.1224, 0.101, 0.5057], ["O", "4e", 0.1234, 0.6112, 0.5757], ["O", "4e", 0.1307, 0.5572, 0.3936], ["O", "4e", 0.322, 0.6561, 0.1551]], "relaxed_in": "r²SCAN+rVV10", "starting_structure": "a measured one from the Crystallography Open Database"}, "ground_state": {"method": "r²SCAN+rVV10", "program": "dft", "energy_above_hull_meV_per_atom": 167, "magnetic_order": "antiferromagnetic"}, "notes_on_the_results": {"notes": ["They are fitted to E = −Σ J e·e over pairs of unit vectors, so a positive J favours parallel spins. There are 6 couplings, out to 9.6 Å, which take in those of longer bonds. Of the couplings, 3 are too small to tell from none, and taken as none. The fit misses the energies by 0.24 meV per spin, where those energies span 4.5 meV per spin. So large a misfit could hide weak couplings that matter, so the results are rough.", "All of one atom's couplings add up to: Mn +4.23 meV. In such a sum each counts as positive where it favours this order. In the model, parallel spins lie 4.2 meV per spin above this order, with the structure held.", "In the model this order is stable against every small turn, so no spiral, canting or other order lies lower.", "In one direction its order has next to no stiffness, since its layers or chains are hardly coupled or since couplings cancel, and a lone layer or chain of such spins never quite orders. So the Monte Carlo's figure is only an estimate: the temperature at which the order spreads across the finite sample that was simulated, or across one of its layers. Whether and where the real crystal orders would depend on its anisotropy and on quantum fluctuations, which are left out.", "The magnons are from linear spin-wave theory without anisotropy. The long waves' speed in the slowest direction couldn't be settled."]}, "run_times": {"this_property": ["r²SCAN+rVV10 single point, 12 runs (spin-polarised): from 15 s (72 atoms, 16 k-points) to 35 s (144 atoms, 9 k-points) on 16 vCPUs (AMD EPYC), summing to 5.3 min.", "UppASD, classical Heisenberg Monte Carlo temperature scan with the model's ground state and spin waves (4 spins and 8 couplings per cell, supercells of some thousands of spins): 68 s on 16 vCPUs (AMD EPYC).", "Together these used 1.7 vCPU-hours."]}}